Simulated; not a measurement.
{"fragment": "CCCC(CF)O", "formula": "C5OF", "face": "θ-CuAl₂(001)", "about": "Part of a network of reactions for the thermal atomic layer deposition of CuAl2 on itself. The slab was cut from the crystal at rev-vdW-DF2's lattice (a = 6.044, c = 4.870 Å), and is 7.1 Å thick, with its lowest 55% of atoms held and Al outermost. In rev-vdW-DF2 it had the lowest surface energy of 29 endings of 9 low-index faces that aren't polar, each in its smallest cell, at chemical potentials midway between those of the film's equilibria with its two neighbouring solids. In rev-vdW-DF2's tests of this slab with Cl, CO and an adatom, a finer k-mesh than the energies' moved an energy of adsorption by up to 0.07 eV (5.8%), a wider cell (where the site was the same) by 0.02 eV (1.8%), and more held layers by 0.10 eV (8.0%), where the percentages are of those energies' mean size. The film is taken to be this form of the crystal, though it may grow in another, or be amorphous.", "method": "Plane-wave PAW DFT. rev-vdW-DF2 made the structures and vibrations, from starts that learned potentials proposed, and r²SCAN+rVV10, optB88-vdW and RPBE are single points on those structures. optB88-vdW is close kin to rev-vdW-DF2, so their agreement shows little, and RPBE has no dispersion, so it binds large fragments too weakly. A star marks what is adsorbed. Each fragment is alone in its cell on a clean face, where a film that grows is crowded and rough. Energies are electronic, with no zero-point energy unless they say so. The slab is Al64Cu24, with its lowest 48 atoms held, in a cell of 1.46 nm² by 22.5 Å, with a dipole correction. Its k-mesh is 3×3 for structures and 3×3 for energies, which are extrapolated from a Gaussian smearing of 0.2 eV. Each energy had a search for lower electronic states. rev-vdW-DF2's also tested for a magnet, and the other methods have spin only where it found one. Free molecules and solids were relaxed in rev-vdW-DF2 too, in cells and meshes of their own, and each method has one cutoff for them and the slab. Atoms count as bonded within 1.22 times the sum of their covalent radii plus 0.1 Å, and hollows of different stacking aren't told apart. Wavenumbers are with the slab held still, so by the reduced mass the stretch of a bond to one of its atoms is too low, by up to about half where that atom is much the lighter.", "search": "The learned potential PET-MAD relaxed 112 starts, which were made by docking it at random sites. It then tried 96 changes to the lowest. Another learned potential relaxed 144 more starts. DFT relaxed 5 of the proposed structures.", "known_errors": ["Against 9 binding energies of H, O and small molecules on Ru, Rh and Ir, derived from measurements, the mean absolute error was 0.33 eV (29% of the mean size) in rev-vdW-DF2, 0.49 (43%) in r²SCAN+rVV10, 0.33 (29%) in optB88-vdW and 0.29 (25%) in RPBE. In rev-vdW-DF2, all of them were too strong. RPBE's error is mostly that of NH₃ and two alkanes, which it binds too weakly or not at all. In rev-vdW-DF2, 7 differences between them of over 0.2 eV (0.61 on average) were 25% off, and 100% had the right sign. So rev-vdW-DF2 missed our pass mark (0.2 eV and 25%, with differences under 50% off and 85% right in sign). Trends between faces are barely tested. No measured case had a halogen, a precursor or a large ligand, or was on Mo or a compound.", "A random 75 early fragments were searched again, about three times as hard and from another seed. In rev-vdW-DF2 that found a state over 0.1 eV lower (3% of a mean formation energy) in 6 of them, by at most 0.8 eV. The larger ones among them had had about 50 to 65 starts on PET-MAD, where later ones have 112."], "first_starts_that_became_something_else_on_PET-MAD": {"CCCC(C)O* + F*": 15, "CCCCCF* + O*": 3, "CCCCC* + F* + O*": 2, "CCCCCO* + F*": 2, "others": 4}, "formation_energy_eV": {"reaction": "5 CH4(g) + H2O(g) + HF(g) → CCCC(CF)O* + 11.5 H2(g)", "rev-vdW-DF2": 8.36, "r²SCAN+rVV10": 9.08, "optB88-vdW": 7.92, "RPBE": 10.07, "range": "2.15 eV, 24% of their mean size (1.16 eV without RPBE)", "signs": "agree"}, "in_rev-vdW-DF2": {"bonded": "C to 3 Al; C to 1 Al (×3); O to 1 Al; F to 1 Al", "bonds_to_the_slab_Å": {"C1–Al(s)": [1.97, 2.06, 2.16], "C2–Al(s)": [2.09], "C3–Al(s)": [2.26], "O5–Al(s)": [1.79], "C6–Al(s)": [1.96], "F7–Al(s)": [1.95]}, "own_bonds_Å": {"C1–C2": 1.37, "C2–C3": 1.27, "C3–C4": 1.42, "C4–O5": 1.35, "C4–C6": 1.38, "C6–F7": 1.54}, "bader_charge_e": -4.0, "bader_charges_e": {"C1": -1.53, "C2": -0.36, "C3": -0.35, "C4": 0.66, "O5": -1.3, "C6": -0.38, "F7": -0.73}, "work_function_eV": {"clean": 4.06, "with_it": 4.46}, "largest_move_of_a_slab_atom_Å": 1.03, "poses_and_their_eV_above_it_on_the_structures_mesh": [["C to 3 Al; C to 1 Al (×3); O to 1 Al; F to 1 Al", 0.0], ["C to 2 Al (×2); C to 1 Al (×3); O to 1 Al; F to 1 Al", 0.03], ["C to 2 Al and 1 Cu; C to 1 Al (×3); O to 1 Al; F to 1 Al", 0.42]], "structure_Å": "C1 0.00 0.00 1.31; C2 0.53 -1.08 1.97; C3 1.16 -2.18 2.03; C4 1.91 -3.38 2.06; O5 1.27 -4.57 2.15; C6 3.25 -3.27 1.76; F7 3.92 -4.65 1.84; Al(s) 0.55 -1.57 -0.06; Al(s) 1.29 1.27 0.33; Al(s) -1.56 0.54 0.24; Al(s) 1.01 -5.18 0.48; Al(s) 3.97 -2.16 0.32; Al(s) 4.54 -5.50 0.20"}, "notes_on_the_results": {"doubts": ["It moves an atom of the slab by 1.03 Å, so it doesn't simply lie on the face as that was cut."]}, "run_times": ["a search for a fragment's poses with the learned potential PET-MAD (95 atoms): 1,005 s on 16 vCPUs (AMD EPYC).", "relaxations with a learned potential, and not DFT (95 atoms): 34 s on one shared H100.", "rev-vdW-DF2 relaxation of a slab, 6 runs (88 to 95 atoms): 45 to 313 s each on 16 vCPUs (AMD EPYC).", "rev-vdW-DF2 single point on a slab, with a search for lower electronic states, 3 runs (88 to 95 atoms): 23 to 438 s each on 16 vCPUs (AMD EPYC).", "r²SCAN+rVV10 single point on a slab, with a search for lower electronic states, 2 runs (88 to 95 atoms): 96 to 176 s each on 16 vCPUs (AMD EPYC).", "optB88-vdW single point on a slab, with a search for lower electronic states, 2 runs (88 to 95 atoms): 29 to 71 s each on 16 vCPUs (AMD EPYC).", "RPBE single point on a slab, with a search for lower electronic states, 2 runs (88 to 95 atoms): 28 to 60 s each on 16 vCPUs (AMD EPYC).", "rev-vdW-DF2 force constants of an adsorbate by finite differences in the DFT code, 2 runs (95 atoms): 602 to 732 s each on 16 vCPUs (AMD EPYC)."]}